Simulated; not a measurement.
{"formula": "BaLu2Te4", "space_group": "Pnma", "property": "lattice thermal conductivity", "of": {"temperature_K": 300}, "method": {"name": "the phonons' Boltzmann equation with three-phonon, four-phonon and isotope scattering, and wave-like tunnelling between branches, on forces from r²SCAN+rVV10", "program": "The DFT code, phono3py 4.13 and FourPhonon 1.3, with our own scripts for the force constants", "known_error": "In our test of r²SCAN near 300 K on 44 crystals that are bonded in three dimensions, it lay typically 13% above single crystals' measured values and 50% above polycrystals', and one in ten was off by a factor of 2."}, "notes": ["The conductivity is a mean over directions, for the perfect lattice as it is at 0 K, whether or not that survives to this temperature.", "The force constants were fitted to the forces in 50 randomly displaced supercells, with Born charges found by perturbation theory with r²SCAN.", "The strongest bonds set the cubic forces' share, which says little of a loosely held atom.", "The carriers' medians are weighted by the heat that each mode carries, and that of the free path needn't be the product of the other two. These medians follow whichever modes still carry the heat, so more scattering can raise them.", "The carriers' speed along a direction is only its part that way, and the figures that name no direction are of the mean.", "Branches are counted from the lowest at each wavevector.", "The phonons' mesh has 195 wavevectors, and a listed mode's share of the heat is that of all its equivalent wavevectors together. The modes nearest Γ also stand for the longer waves that the mesh misses, so their shares, and those of the lowest frequencies, depend on the mesh.", "Tunnelling between branches is in the conductivity, and is left out of the shares of the heat and of the medians.", "An element's sites are numbered in the order in which the structure lists them.", "Wavevectors q are in the reciprocal axes of the conventional cell.", "The values leave out spin–orbit coupling.", "The remaining notes are on the crystal's structure and ground state.", "Without spin–orbit coupling, a narrow gap in r²SCAN+rVV10 of a compound of Sb, Te, Hg or Tl can be too wide as well as too narrow.", "With spin–orbit coupling a gap in r²SCAN+rVV10 is usually too narrow, so it needn't be nearer the real one than the gap without."], "caution": "The crystal's structure or ground state is in some doubt; see the notes after the results.", "structure": {"cell": {"a": 13.57, "b": 4.386, "c": 15.948}, "sites": [["Ba", "4c", 0.238, 0.25, 0.1704], ["Lu", "4c", 0.0572, 0.25, 0.3902], ["Lu", "4c", 0.0815, 0.25, 0.9037], ["Te", "4c", 0.0907, 0.25, 0.575], ["Te", "4c", 0.2962, 0.25, 0.8438], ["Te", "4c", 0.3748, 0.25, 0.5284], ["Te", "4c", 0.4718, 0.25, 0.2843]], "relaxed_in": "r²SCAN+rVV10", "starting_structure": "a measured one from the Crystallography Open Database"}, "values": {"conductivity_W_per_m_K": 1.8, "conductivity_by_axis_W_per_m_K": {"a": 1.3, "b": 2.6, "c": 1.5}, "isotopically_pure_conductivity_W_per_m_K": 1.8, "conductivity_in_100_nm_grains_W_per_m_K": 1.3, "conductivity_by_axis_within_one_100_nm_grain_W_per_m_K": {"a": 0.91, "b": 1.9, "c": 0.99}, "frequency_below_which_heat_is_carried_in_100_nm_grains_cm-1": {"50%": 40, "90%": 90}, "percent_of_heat_by_the_lowest_three_branches_in_100_nm_grains": 37, "lattice_thermal_diffusivity_mm2_per_s": 1.5, "isochoric_heat_capacity_MJ_per_m3_K": 1.2, "heat_carriers": {"median_free_path_nm": 31, "median_speed_km_per_s": 1.6, "median_lifetime_ps": 17, "percent_of_heat_capacity_that_carries_half_the_heat": 1.2}, "heat_carriers_along_the_best_direction": {"median_speed_km_per_s": 1.1, "median_lifetime_ps": 14, "percent_of_heat_capacity_that_carries_half_the_heat": 1.6}, "heat_carriers_along_the_worst_direction": {"median_speed_km_per_s": 1.2, "median_lifetime_ps": 19, "percent_of_heat_capacity_that_carries_half_the_heat": 0.46}, "frequency_below_which_heat_is_carried_cm-1": {"50%": 32, "90%": 79}, "percent_of_heat_by_frequency_cm-1": {"0 to 20": 27, "20 to 40": 37, "40 to 60": 21, "60 to 80": 6, "80 to 100": 4, "100 to 120": 3, "over 120": 3}, "percent_of_heat_by_branch": {"1": 18, "2": 16, "3": 14, "4": 10, "5": 6, "6": 3, "7 to 84": 33}, "modes_that_carry_the_most_heat": [{"branch": 3, "at": "q = (0, 1/13, 0)", "equivalent_wavevectors": 2, "frequency_cm-1": 20, "speed_km_per_s": 3.3, "lifetime_ps": 91, "percent_of_heat": 4.8}, {"branch": 4, "at": "q = (1/5, 0, 1/3)", "equivalent_wavevectors": 4, "frequency_cm-1": 28, "speed_km_per_s": 3.1, "lifetime_ps": 30, "percent_of_heat": 2.8}, {"branch": 1, "at": "q = (1/5, 1/13, 1/3)", "equivalent_wavevectors": 8, "frequency_cm-1": 18, "speed_km_per_s": 1.7, "lifetime_ps": 55, "percent_of_heat": 2.6}, {"branch": 3, "at": "q = (1/5, 1/13, 0)", "equivalent_wavevectors": 4, "frequency_cm-1": 25, "speed_km_per_s": 3.2, "lifetime_ps": 29, "percent_of_heat": 2.4}, {"branch": 4, "at": "q = (0, 0, 1/3)", "equivalent_wavevectors": 2, "frequency_cm-1": 24, "speed_km_per_s": 3.0, "lifetime_ps": 40, "percent_of_heat": 2.3}, {"branch": 2, "at": "q = (0, 1/13, 1/3)", "equivalent_wavevectors": 4, "frequency_cm-1": 16, "speed_km_per_s": 1.7, "lifetime_ps": 82, "percent_of_heat": 2.3}, {"branch": 5, "at": "q = (0, 1/13, 1/3)", "equivalent_wavevectors": 4, "frequency_cm-1": 32, "speed_km_per_s": 3.2, "lifetime_ps": 22, "percent_of_heat": 2.1}, {"branch": 3, "at": "q = (1/5, 0, 0)", "equivalent_wavevectors": 2, "frequency_cm-1": 17, "speed_km_per_s": 3.3, "lifetime_ps": 47, "percent_of_heat": 2.0}], "heat_capacity_weighted_anharmonic_linewidth_percent_of_frequency": 1.1, "cubic_forces_at_classical_thermal_displacements_percent_of_harmonic": 19, "four_phonon_percent_of_heat_carrying_phonons_scattering": 6, "tunnelling_percent_of_conductivity": 9}, "ground_state": {"method": "r²SCAN+rVV10", "program": "dft", "energy_above_hull_meV_per_atom": 0, "magnetic_order": "none"}, "notes_on_the_results": {"notes": ["The conductivity would be 6% higher without four-phonon scattering, and unchanged in the relaxation-time approximation.", "Our own correction for the longest sound waves, which phono3py's mesh samples poorly, gives 13% of the conductivity.", "The grains' walls are taken to scatter every phonon. The conductivity in grains includes 0.16 W/(m K) of tunnelling, which was calculated again with the walls' scattering added to the modes' widths. The values by axis within one grain include tunnelling.", "Tunnelling isn't calculated again for the mean values without four-phonon scattering and with one isotope of each element, but is held at 0.16 W/(m K).", "By the fitted force constants, the lowest optical mode at Γ is 31 cm⁻¹, moving the atoms mostly along a, with 48% of its kinetic energy on Te (16% on Te4 and 13% on Te2), 40% on Lu (24% on Lu1 and 16% on Lu2) and 12% on Ba; and the lowest mode of the waves that double the cell, at q = (0, 0, 1/2), is 17 cm⁻¹, moving the atoms mostly along a, with 51% of its kinetic energy on Te (13% on Te1 and 13% on Te4), 36% on Lu (19% on Lu1 and 18% on Lu2) and 13% on Ba. Under 40 cm⁻¹ the fit can be off by tens of cm⁻¹, and can hide a weak instability. A mode can be low because its atoms are heavy, so these shares needn't show which atom is held most loosely.", "A separate calculation of its harmonic spectrum, by frozen waves, found no imaginary mode at its own wavevectors.", "The remaining notes are on the crystal's structure and ground state.", "The ground state's band edges weren't searched for again with spin–orbit coupling, so its gap with that may be too wide."]}, "run_times": {"this_property": ["Drawing of randomly displaced supercells: 2 s on 4 vCPUs (AMD EPYC).", "r²SCAN+rVV10 single point, 54 runs: from 24 s (112 atoms, 1 k-point) to 4.5 min (140 atoms, 2×2×2 k-mesh) on 16 vCPUs, summing to 71 min.", "r²SCAN DFPT permittivity and Born charges with their ground state (28 atoms, 24 k-points, further k-points of its own for the field's response): 2.6 min on 16 vCPUs (AMD EPYC).", "phono3py and FourPhonon, phonon Boltzmann transport with three-phonon scattering and randomly sampled four-phonon processes, after a fit of force constants to given forces (28 atoms, 195 three-phonon q-points): 6.7 min on 16 vCPUs (AMD EPYC).", "Together these used 21 vCPU-hours."]}}